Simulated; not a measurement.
{"fragment": "ring-C6", "formula": "C6", "abbreviations": {"ring-C6": "a ring of bare carbon atoms, C6"}, "face": "RhAl(110)", "about": "Part of a survey of atoms and small clusters of C, B, Si and P, some with N or O, which a precursor or co-reactant might leave in the thermal atomic layer deposition of RhAl on itself. The slab was cut from the crystal at rev-vdW-DF2's lattice (a = 2.990 Å), and is 6.4 Å thick, with its lowest 50% of atoms held and Al and Rh outermost. In rev-vdW-DF2 it had the lowest surface energy of 8 endings of 5 low-index faces that aren't polar, each in its smallest cell, at chemical potentials midway between those of the film's equilibria with its two neighbouring solids. In rev-vdW-DF2's tests of this slab with Cl, CO and an adatom, a finer k-mesh than the energies' moved an energy of adsorption by up to 0.04 eV (2.3%), a wider cell (where the site was the same) by 0.009 eV (0.5%), and more held layers by 0.06 eV (3.7%), where the percentages are of those energies' mean size.", "method": "Plane-wave PAW DFT. rev-vdW-DF2 made the structures and vibrations, from starts that learned potentials proposed, and r²SCAN+rVV10, optB88-vdW and RPBE are single points on those structures. optB88-vdW is close kin to rev-vdW-DF2, so their agreement shows little, and RPBE has no dispersion, so it binds large fragments too weakly. A star marks what is adsorbed. Each fragment is alone in its cell on a clean face, where a film that grows is crowded and rough. Energies are electronic, with no zero-point energy unless they say so. The slab is Al32Rh32, with its lowest 32 atoms held, in a cell of 1.01 nm² by 20 Å, with a dipole correction. Its k-mesh is 2×2 shifted for structures and 3×3 for energies, which are extrapolated from a Gaussian smearing of 0.2 eV. Each energy had a search for lower electronic states. rev-vdW-DF2's also tested for a magnet, and the other methods have spin only where it found one. Free molecules and solids were relaxed in rev-vdW-DF2 too, in cells and meshes of their own, and each method has one cutoff for them and the slab. Atoms count as bonded within 1.22 times the sum of their covalent radii plus 0.1 Å, and hollows of different stacking aren't told apart. Wavenumbers are with the slab held still, so by the reduced mass the stretch of a bond to one of its atoms is too low, by up to about half where that atom is much the lighter.", "search": "The learned potential PET-MAD relaxed 112 starts, which were made by docking it at random sites. It then tried 96 changes to the lowest. Another learned potential relaxed 144 more starts. DFT relaxed 2 of the proposed structures.", "known_errors": ["Against 9 binding energies of H, O and small molecules on Ru, Rh and Ir, derived from measurements, the mean absolute error was 0.33 eV (29% of the mean size) in rev-vdW-DF2, 0.49 (43%) in r²SCAN+rVV10, 0.33 (29%) in optB88-vdW and 0.29 (25%) in RPBE. In rev-vdW-DF2, all of them were too strong. RPBE's error is mostly that of NH₃ and two alkanes, which it binds too weakly or not at all. In rev-vdW-DF2, 7 differences between them of over 0.2 eV (0.61 on average) were 25% off, and 100% had the right sign. So rev-vdW-DF2 missed our pass mark (0.2 eV and 25%, with differences under 50% off and 85% right in sign). Trends between faces are barely tested. No measured case had a halogen, a precursor or a large ligand, or was on Mo or a compound.", "No measured case had B, Si, P, a bare cluster or a C–C scission, and the error in an energy of formation grows with each atom.", "A random 75 early fragments were searched again, about three times as hard and from another seed. In rev-vdW-DF2 that found a state over 0.1 eV lower (3% of a mean formation energy) in 6 of them, by at most 0.8 eV. The larger ones among them had had about 50 to 65 starts on PET-MAD, where later ones have 112."], "first_starts_that_became_something_else_on_PET-MAD": {"[C]1[C][C]2[C][C]2[C]1*": 1}, "formation_energy_eV": {"reaction": "6 CH4(g) → ring-C6* + 12 H2(g)", "rev-vdW-DF2": 12.82, "r²SCAN+rVV10": 14.12, "optB88-vdW": 12.82, "RPBE": 14.76, "range": "1.94 eV, 14% of their mean size (1.30 eV without RPBE)", "signs": "agree"}, "formation_energy_per_atom_eV": {"rev-vdW-DF2": 2.14, "r²SCAN+rVV10": 2.35, "optB88-vdW": 2.14, "RPBE": 2.46}, "in_rev-vdW-DF2": {"bonded": "C to 1 Al and 1 Rh (×4); C to 2 Al (×2)", "bonds_to_the_slab_Å": {"C1–Rh(s)": [2.09], "C1–Al(s)": [2.24], "C2–Al(s)": [2.04, 2.33], "C3–Rh(s)": [2.09], "C3–Al(s)": [2.24], "C4–Rh(s)": [2.09], "C4–Al(s)": [2.24], "C5–Al(s)": [2.04, 2.34], "C6–Rh(s)": [2.09], "C6–Al(s)": [2.24]}, "own_bonds_Å": {"C1–C2": 1.44, "C2–C3": 1.44, "C3–C4": 1.4, "C4–C5": 1.44, "C1–C6": 1.4, "C5–C6": 1.44}, "bader_charge_e": -2.59, "bader_charges_e": {"C1": -0.33, "C2": -0.64, "C3": -0.33, "C4": -0.33, "C5": -0.64, "C6": -0.33}, "work_function_eV": {"clean": 5.05, "with_it": 5.26}, "d_band_centre_of_the_bonded_atoms_when_clean_eV": -1.61, "largest_move_of_a_slab_atom_Å": 0.29, "wavenumbers_cm-1": "153 222 227 372 415 420 495 525 605 628 664 845 920 946 1041 1045 1160 1238", "poses_and_their_eV_above_it_on_the_structures_mesh": [["C to 1 Al and 1 Rh (×4); C to 2 Al (×2)", 0.0], ["C to 1 Al and 1 Rh (×4); C to 2 Rh (×2)", 0.09]], "structure_Å": "C1 0.00 0.00 1.50; C2 -1.44 0.06 1.55; C3 -1.98 1.40 1.49; C4 -1.17 2.55 1.50; C5 0.27 2.48 1.56; C6 0.81 1.14 1.50; Al(s) -0.59 1.27 -0.25; Rh(s) 0.48 -1.24 -0.11; Al(s) -2.36 -1.23 0.28; Rh(s) -3.31 1.44 -0.11; Rh(s) -1.65 3.78 -0.11; Al(s) 1.18 3.78 0.28; Rh(s) 2.13 1.11 -0.11"}, "run_times": ["a search for a fragment's poses with the learned potential PET-MAD (70 atoms): 708 s on 16 vCPUs (Intel Xeon).", "relaxations with a learned potential, and not DFT (70 atoms): 13 s on one shared H100.", "rev-vdW-DF2 relaxation of a slab, 3 runs (64 to 70 atoms): 21 to 33 s each on 16 vCPUs (AMD EPYC).", "rev-vdW-DF2 single point on a slab, with a search for lower electronic states, 4 runs (64 to 70 atoms): 17 to 337 s each on 16 vCPUs (AMD EPYC, Intel Xeon).", "r²SCAN+rVV10 single point on a slab, with a search for lower electronic states, 2 runs (64 to 70 atoms): 75 to 96 s each on 16 vCPUs (AMD EPYC).", "optB88-vdW single point on a slab, with a search for lower electronic states, 2 runs (64 to 70 atoms): 25 to 27 s each on 16 vCPUs (AMD EPYC).", "RPBE single point on a slab, with a search for lower electronic states, 2 runs (64 to 70 atoms): 27 to 29 s each on 16 vCPUs (AMD EPYC).", "rev-vdW-DF2 force constants of an adsorbate by finite differences in the DFT code (70 atoms): 328 s on 16 vCPUs (AMD EPYC)."]}